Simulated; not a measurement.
{"formula": "Ca2RhPd3Sn4", "space_group": "P-4m2", "property": "Mössbauer parameters", "of": {"nucleus": "119Sn"}, "method": {"name": "r²SCAN", "program": "dft", "known_error": "In our tests its isomer shifts missed 27 measured ones by 0.12 mm/s on average, and its splittings were typically a quarter off, and too large for tin(II)."}, "notes": ["The parameters are for atoms at rest. Velocities are for the γ ray of 23.87 keV. The splitting has the sign of eQVzz, for the excited level's tabulated quadrupole moment Q of −132 mb (Stone, IAEA, INDC(NDS)-0833, 2021). A site's number counts its element's sites in the structure's order.", "The isomer shift is against CaSnO₃ or SnO₂, from the density at the nucleus by a straight line that is fitted to the measured shifts of 27 sites. How well it ranks similar crystals hasn't been tested.", "Spin–orbit coupling is left out, which can move the gradients at and beside Sn. In our tests it moved some heavy elements' by next to nothing, and Bi's in Bi₂Se₃ by over half.", "Where the asymmetry is near 1, the signs and Vzz's axis say little."], "values": {"sites": {"Sn1": {"isomer_shift_mm_per_s": 1.8, "quadrupole_splitting_mm_per_s": 1.09, "Vzz_1e21_V_per_m2": -13.1, "asymmetry": 0, "Vzz_axis": "along c"}, "Sn2": {"isomer_shift_mm_per_s": 1.8, "quadrupole_splitting_mm_per_s": 1.12, "Vzz_1e21_V_per_m2": -13.6, "asymmetry": 0, "Vzz_axis": "along c"}, "Sn3": {"isomer_shift_mm_per_s": 1.75, "quadrupole_splitting_mm_per_s": -0.62, "Vzz_1e21_V_per_m2": 6.7, "asymmetry": 0.85, "Vzz_axis": "at right angles to c"}}, "mean_isomer_shift_mm_per_s": 1.77}, "structure": {"cell": {"a": 4.407, "c": 11.274}, "sites": [["Ca", "2g", 0, 0.5, 0.2469], ["Rh", "1a", 0, 0, 0], ["Pd", "1b", 0.5, 0.5, 0], ["Pd", "2g", 0, 0.5, 0.6406], ["Sn", "1c", 0.5, 0.5, 0.5], ["Sn", "1d", 0, 0, 0.5], ["Sn", "2g", 0, 0.5, 0.8723]], "relaxed_in": "r²SCAN", "starting_structure": "a calculated one from the Alexandria database"}, "ground_state": {"method": "r²SCAN", "program": "dft", "energy_above_hull_meV_per_atom": 33, "magnetic_order": "none"}, "notes_on_the_results": {"notes": ["By Löwdin's projections, Sn1's valence shell holds 1.39 s and 2.83 p electrons, of which the p orbital along the axis of Vzz holds 1.13 electrons, and the two across it 0.85 each on average; Sn2's valence shell holds 1.39 s and 2.83 p electrons, of which the p orbital along the axis of Vzz holds 1.13 electrons, and the two across it 0.85 each on average; Sn3's valence shell holds 1.40 s and 2.91 p electrons, of which the p orbital along the axis of Vzz holds 0.96 electrons, and the two across it 0.98 each on average. These counts move charge from anions to cations, so they compare only between sites with like neighbours, and to about 0.03 electron. In our tests such counts followed large changes of a gradient, but not always those of about 10%. In a few test crystals an s electron was worth about +3.6 mm/s of shift, and a p electron −0.4."]}, "run_times": {"this_property": ["r²SCAN single point with electric field gradients (10 atoms, 1,690 k-points): 31 s on 16 vCPUs (AMD EPYC).", "r²SCAN single point with electric field gradients (10 atoms, 800 k-points): 44 s on 4 vCPUs (AMD EPYC).", "r²SCAN single point (10 atoms, 384 k-points): 39 s on 4 vCPUs (AMD EPYC).", "Together these used 14 vCPU-minutes."]}}